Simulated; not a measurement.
{"formula": "Y4N2S3", "space_group": "Pnnm", "property": "point defect", "of": {"defect": "interstitial H"}, "method": {"name": "r²SCAN supercell at one k-point, searched from several starting structures in PBEsol, corrected for its size, and set against HSE06's band edges", "program": "VASP 6.6.1, with our DFT code for the band edges and the permittivity, and pydefect 0.10.1 for the correction", "known_error": "Hydrogen's levels were 0.07 eV from measured ones on average in eight semiconductors; formation energies were 0.5 eV off for Schottky and Frenkel pairs, nearly all in halides, and a like calculation of neutral oxygen vacancies was 0.8 eV off."}, "notes": ["Charges from +1 to −1 were calculated, in a supercell of 72 atoms whose images lie 10.1 Å apart. There, at one mean-value k-point, away from Γ, VASP relaxed twelve defect structures with PBEsol, and then, with r²SCAN, the best at each charge that the defect held. A relaxation stops, often at its first step in the second functional, once it is predicted to gain under 4 meV more in the first or 8 meV in the second, and that gain is counted. One that runs out of steps may have up to 50 meV left. The size correction (after Kumagai and Oba) uses a static permittivity of 14.9 to 16.5 by axis.", "Only its likeliest places were calculated, so a lower one may have been missed. Only the nearest neighbours are listed, so longer bonds may be left out.", "The remaining notes are on the crystal's structure and ground state.", "The gap in r²SCAN is typically 20 to 30% too narrow, by our tests."], "structure": {"cell": {"a": 6.567, "b": 14.654, "c": 3.807}, "sites": [["Y", "4g", 0.213, 0.4366, 0], ["Y", "4g", 0.2849, 0.1552, 0], ["N", "4g", 0.1231, 0.5835, 0], ["S", "2a", 0, 0, 0], ["S", "4g", 0.2974, 0.7972, 0]], "relaxed_in": "r²SCAN", "starting_structure": "a calculated one from the Materials Project"}, "values": {"host_band_gap_eV": 2.13, "stable_charges": [1, -1], "transition_levels": [{"charges": "+1/-1", "above_valence_band_eV": 1.91, "below_conduction_band_eV": 0.22}], "formation_energy_with_fermi_level_at_valence_band_top_eV": {"+1": -1.04, "-1": 2.78}, "formation_energy_with_fermi_level_in_mid_gap_eV": 0.02, "growth_for_these_energies": {"favours_the_defect": "most", "chemical_potentials_from_elements_at_0_K_eV": {"H": -0.71}, "in_equilibrium_with": ["H₂ gas at 1000 K and 1 bar"]}}, "ground_state": {"method": "r²SCAN", "program": "our DFT code", "energy_above_hull_meV_per_atom": 42, "magnetic_order": "none"}, "notes_on_the_results": {"notes": ["Aligned by the mean electrostatic potential, HSE06's valence-band top lies 0.49 eV below r²SCAN's, and its conduction-band bottom 0.13 eV above r²SCAN's, whose gap is 1.51 eV with the supercell's settings. Unless it is said below, a deep level stays put while those edges move, so its depth changes by that edge's shift.", "The level (+1/−1) takes more than one electron at once (negative U), and there the charge 0 lies 0.16 eV higher by a hydrogen-like estimate.", "At a charge of +1, it has 1 N at 1.03 Å. At a charge of −1, it has 4 Y at 2.20 to 2.61 Å and 4 N at 2.55 Å.", "H₂ is taken as no richer than at 1000 K and 1 bar, and all else is at 0 K. Steam and hydrogen's other gaseous compounds are counted only as solids at 0 K, so in a crystal that hydrogen reduces easily the true formation energy is higher. With the Fermi level less than 1.04 eV above the valence-band top its energy is below zero, so it would form until it had pushed the Fermi level back.", "The remaining notes are on the crystal's structure and ground state.", "The crystal lies 42 meV per atom above another structure of this formula, one from the Materials Project in space group C2/m."]}, "run_times": {"this_property": ["Our DFT code, r²SCAN single point (18 atoms, 24 k-points): 20 s on 4 vCPUs (Intel Xeon).", "Our DFT code, HSE06 single point with band energies (18 atoms, 40 k-points, bands at 3 k-points): 3.3 min on 16 vCPUs (Intel Xeon).", "Our DFT code, r²SCAN single point with band energies (18 atoms, 64 k-points, bands at 4 k-points): 29 s on 4 vCPUs (Intel Xeon).", "Our DFT code, r²SCAN DFPT Γ-point phonons, permittivity and Born charges with their ground state (18 atoms, 40 k-points, further k-points of its own for the field's response): 53 s on 16 vCPUs (Intel Xeon).", "pydefect, finite-size charge corrections, 12 runs: 2 to 3 s each on 4 vCPUs (AMD EPYC), summing to 26 s.", "Its runs, timed or not, include those on the perfect crystal, and any on an element, but not those behind its hull of competing phases."]}}